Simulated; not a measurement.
{"formula": "Ni2P2O7", "space_group": "P2_1/c", "property": "band gap", "method": {"name": "HSE06, without phonons or spin–orbit coupling", "program": "dft", "known_error": "In our tests on 44 magnetic insulators of 3d metals, HSE06 missed the measured gap, mostly an edge of absorption, by 0.7 eV on average, and was usually too wide."}, "notes": ["HSE06's band edges were sought on its k-mesh, at points where the ground state's bands lie at or near their edges, and where its own levels pointed to a narrower gap. So a place that symmetry doesn't fix is usually taken from those bands, and is only rough.", "Excitations within a partly filled d shell can absorb light far below this gap.", "Coordinates of k are in the reciprocal axes of the conventional cell.", "The remaining notes are on the crystal's structure and ground state.", "r²SCAN+U can choose the wrong magnetic order, or give one to a crystal that really has none."], "structure": {"cell": {"a": 4.474, "b": 9.902, "c": 5.209, "beta": 97.39}, "sites": [["Ni", "4e", 0.4031, 0.1565, 0.5818], ["P", "4e", 0.1426, 0.6119, 0.3428], ["O", "2a", 0, 0, 0], ["O", "4e", 0.1165, 0.2046, 0.2605], ["O", "4e", 0.2864, 0.5425, 0.1271], ["O", "4e", 0.3817, 0.6788, 0.5369]], "relaxed_in": "r²SCAN+U (U = 2.4 eV on Ni)", "starting_structure": "a measured one from the Crystallography Open Database"}, "values": {"band_gap_eV": 5.44, "gap_type": "indirect", "valence_top_at": "zone-boundary point k = (0.5, 0, 0)", "conduction_bottom_at": "Γ", "least_direct_gap_eV": 5.54, "least_direct_gap_at": "near k = (0.38, 0.03, −0.3)", "sizes_of_the_largest_moments_within_atomic_spheres_μB": {"Ni": 1.75}}, "ground_state": {"method": "r²SCAN+U", "program": "dft", "energy_above_hull_meV_per_atom": 0, "band_gap_eV": 4.2, "magnetic_order": "antiferromagnetic"}, "run_times": {"this_property": ["HSE06 single point with band energies (22 atoms, 24 k-points, bands at 6 k-points, spin-polarised): 1.8 min on 16 vCPUs (Intel Xeon)."]}}